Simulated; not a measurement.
{"formula": "ZrO(SO4)", "space_group": "Pnma", "property": "band gap under pressure", "method": {"name": "r²SCAN, from cells of slightly less and more volume with the shape and atoms relaxed, at 0 K", "program": "dft", "known_error": "In our tests of r²SCAN on nine mostly stiff crystals without moments, the gap's dE/d ln V was on average 1.0 eV from the measured one and its dE/dP 7 meV per GPa, though a soft crystal's error per GPa can be many times that."}, "notes": ["The remaining notes are on the crystal's structure and ground state.", "The gap in r²SCAN is typically 20 to 30% too narrow, by our tests."], "caution": "Some of these results are doubtful; see the notes after them.", "structure": {"cell": {"a": 11.675, "b": 5.563, "c": 6.964}, "sites": [["Zr", "4c", 0.0607, 0.25, 0.1618], ["S", "4c", 0.3462, 0.25, 0.9733], ["O", "4a", 0, 0, 0], ["O", "4c", 0.2253, 0.25, 0.0348], ["O", "4c", 0.4182, 0.25, 0.1476], ["O", "8d", 0.1318, 0.532, 0.3618]], "relaxed_in": "r²SCAN", "starting_structure": "a guess, made by putting other elements into another crystal's structure, and relaxing or resizing it with learned potentials"}, "values": {"gap_slope_with_pressure_meV_per_GPa": null, "gap_slope_with_log_volume_eV": null, "least_direct_gap_slope_with_log_volume_eV": null, "hydrostatic_bulk_modulus_GPa": 107}, "ground_state": {"method": "r²SCAN", "program": "dft", "energy_above_hull_meV_per_atom": 4, "band_gap_eV": 4.31, "magnetic_order": "none"}, "notes_on_the_results": {"notes": ["With 2% less and more volume (steps of 0.02 in ln V), and the shape and atoms relaxed, the pressure changes by +2.16 and −2.11 GPa, which is a bulk modulus of 107 GPa. Each 1% of volume changes a by 0.21%, b by 0.43% and c by 0.35%.", "The r²SCAN gap changes by +13 meV when squeezed and by −26 meV when stretched. Those make no single slope. The squeezed side alone gives a dE/d ln V of −0.66 eV and the stretched side −1.32, and neither counts as a result.", "The least direct gap changes by +13 meV when squeezed and by −26 meV when stretched. Those make no single slope. The squeezed side alone gives a dE/d ln V of −0.66 eV and the stretched side −1.32, and neither counts as a result.", "Its elastic constants didn't settle whether the structure is mechanically stable, and these results are for it with its symmetry kept."]}, "run_times": {"this_property": ["r²SCAN relaxation in a fixed cell, 6 runs (28 atoms, 80 k-points): from 12 s (5 steps) to 50 s (6 steps) on 16 vCPUs, summing to 2.8 min.", "r²SCAN single point with band energies, 3 runs (28 atoms, 24 k-points, bands at 28 k-points): 6 to 12 s each on 16 vCPUs, summing to 24 s.", "Together these used 52 vCPU-minutes."]}}